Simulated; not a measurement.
{"formula": "TaON", "space_group": "P2_1/c", "property": "barrier to an ion's migration", "of": {"ion": "O", "charge": -2, "mechanism": "vacancy", "path": "the easiest"}, "method": {"name": "r²SCAN in a supercell, on paths from nudged elastic bands in the learned potential PET-MAD", "program": "Our DFT code, with UPET 0.3.1 and ASE 3.30 for the paths", "known_error": "For doubly charged ions in crystals without moments we have compared only four barriers with measurements, which plain r²SCAN missed by 0.1 to 0.3 eV, three of them too low."}, "notes": ["The barrier is the least energy, above the lowest form of one isolated vacancy, at which the hops that were found join into an endless path. The energy to make the vacancy, its binding to other defects, and zero-point motion are left out.", "The supercell has 72 atoms and repeats every 9.3 Å, with the crystal's lattice held. The vacancy is made by removing O²⁻, against a uniform background charge, so no polaron goes with it.", "The potential's own values and the size corrections come from structures that the learned potential PET-MAD relaxed and DFT didn't. The potential was trained on r²SCAN, and has no notion of charge.", "Each energy has its own size correction, for the strain between the defect and its periodic copies, which the potential finds in a cell of 288 atoms. By a sum over point charges, the charge's interaction with its copies makes the barrier too high by about 0.5 eV divided by the static permittivity, which wasn't calculated.", "Fixed settings of the search for hops, unless a run says otherwise: BFGS relaxes the defect's forms to 0.015 eV/Å or for 150 steps, whichever comes first. A band starts with 5 to 9 images between its ends, and has springs of 1 eV/Å² and the improved tangent. FIRE moves it to 0.3 eV/Å or for 25 steps, and then, with its top image climbing and looser limits for the others, to 0.04 eV/Å or for 80 steps. A band that passes a resting place is split there. A top image that hasn't settled is then moved on its own, by BFGS. A hop is given up if its ends relax to other places, if over 0.12 eV/Å is left on its top image, or if an atom jumps over 2.2 Å between images. In a larger cell BFGS relaxes each form and saddle to 0.01 eV/Å or for 110 steps, with a saddle kept from moving along its band. Any band still running 120 minutes into the search is stopped, and so is any relaxation at 180 minutes.", "Fixed settings of DFT's correction of a hop: it takes up to 10 quasi-Newton steps, which start from the potential's force constants and move no atom over 0.2 Å. They end once the next is predicted to change the energy by under 0.02 eV, or 0.06 after the last that is allowed, and that change is added. A saddle whose first forces reach 0.15 eV/Å (rms) is also tested by a step off it, if any step is left.", "The values leave out spin–orbit coupling.", "The remaining notes are on the crystal's structure and ground state.", "The gap in r²SCAN is typically 20 to 30% too narrow, by our tests."], "caution": "Some of these results are doubtful; see the notes after them.", "values": {"barrier_eV": 1.08, "path_crosses_the_crystal": "in the bc plane", "hops_calculated_in_DFT": [{"between": "two O sites", "length_Å": 2.7, "direction": "in the bc plane", "saddle_above_the_lowest_form_eV": 1.08}], "neighbours_of_the_moving_ion": {"at_the_limiting_saddle": "1 Ta at 1.97 Å, 2 more Ta at 2.37 to 2.54 Å and 3 N at 2.56 to 2.97 Å", "nearest_other_atom_there": "O at 2.56 Å", "nearest_Ta_there_had_they_not_moved": "1.89 Å", "nearest_Ta_when_it_is_on_its_lattice_site": "3 at 2.01 to 2.16 Å"}, "size_correction_in_the_barrier_eV": 0.05, "by_the_learned_potential_alone": {"barrier_eV": 1.01, "energies_along_the_limiting_hop_without_size_correction_eV": [0.0, 0.31, 0.74, 0.96, 0.71, 0.25, 0.02], "limiting_hop_bows_by_Å": 0.4}}, "structure": {"cell": {"a": 4.971, "b": 5.035, "c": 5.186, "beta": 99.63}, "sites": [["Ta", "4e", 0.2069, 0.0453, 0.2839], ["O", "4e", 0.4378, 0.1742, 0.653], ["N", "4e", 0.0558, 0.744, 0.5211]], "relaxed_in": "r²SCAN", "starting_structure": "a measured one from the Crystallography Open Database"}, "ground_state": {"method": "r²SCAN", "program": "our DFT code", "energy_above_hull_meV_per_atom": 0, "magnetic_order": "none"}, "notes_on_the_results": {"notes": ["The path that was followed crosses the crystal along c. With other hops, which only the potential followed here and puts no higher than the limiting one, a path crosses the crystal in the bc plane.", "On the potential's vacancy and saddle, r²SCAN found forces of 0.18 eV/Å (rms). Relaxing them in r²SCAN moved atoms by up to 0.06 Å. That took 1 step for the vacancy and 1 step for the saddle.", "No barrier is given for all three directions, since the search in the learned potential failed to reach the saddle of a hop that may decide the barrier, and a second search, in PET-OMat, gave no sound path either.", "In the supercell the potential has 0.96 eV for the saddle that limits its own easiest path, and on the same structures, with no atom moved, a second potential, PET-OMat, has 0.93 eV.", "The search follows a limited number of forms and hops, and can miss a lower path. Of 13 candidate hops, 9 were followed to a saddle.", "The remaining notes are on the crystal's structure and ground state.", "Only estimates put some other structures of this formula higher, so one may still be lower. They rest partly on a stored DFT result in ABINIT's r²SCAN, shifted by a fit to the scale of our DFT code's r²SCAN, and partly on a structure that a learned potential relaxed, and DFT didn't."]}, "run_times": {"this_property": ["The learned potential PET-MAD, relaxations and nudged elastic bands for a vacancy's hops (71 atoms, at least 9 paths, minima and saddles relaxed again with 287 atoms): 40 min on 16 vCPUs (Intel Xeon).", "The learned potential PET-MAD, finite-difference Hessian to precondition DFT's steps, 2 runs (71 atoms): 48 s each on 4 vCPUs (Intel Xeon).", "Our DFT code, r²SCAN single point, 5 runs (71 atoms, 1 k-point, charged cell): 25 to 37 s each on 4 vCPUs (AMD EPYC), summing to 2.5 min.", "Together these used 11 vCPU-hours."]}}